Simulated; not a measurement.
{"formula": "PdSO4", "space_group": "Cc", "property": "orbital make-up of the electronic states", "method": {"name": "r²SCAN+rVV10, with Löwdin's projections of the states", "program": "our DFT code", "known_error": "In our tests on 61 crystals, our DFT code and VASP agreed within 0.05 eV on a centre and 1 point on a share nine times in ten, but another choice of orbitals often changes a share by 10 to 60% of itself, and typically moves a centre by 0.1 eV, or by 0.3 for an early metal's d and 0.7 for a metal's p."}, "notes": ["Our DFT code projects the states on free atoms' orbitals, made orthogonal by Löwdin's method, and our own script averages over energy, so counts and shares are approximate.", "A shell's centre is the mean energy of the middle 80% of its filled states, over all its element's atoms, and its marks are the means around their 10% and 90% points. Its count includes its share of the bonds, so a formally empty shell has one too.", "What a shell has below the lowest energy that is counted, as in the 2s bands of N, O and F, is left out, so its count can be short.", "Energies are from the valence-band top, and states are counted down to −12 eV. A shell may have gaps between its marks, so its centre is a mean and needn't be a level. Weight in a distant band can pull a mark far out, and the centre too.", "The shares of the highest filled and the lowest empty state are means over any states that are degenerate with them. Those within 0.3 eV can differ, since a flatter band nearby can outweigh that state.", "The rest of the states lies in shells that aren't named, such as most elements' outer s, or in no orbital, as between the atoms. Most metals' empty p shells aren't projected on, so their neighbours' counts and shares take in part of that weight.", "The remaining notes are on the crystal's structure and ground state.", "In our tests on compounds of Rh, Ir, Pd, Pt or Au with oxygen or a halogen, the gap in r²SCAN+rVV10 was typically 30 to 50% narrower than HSE06's, which may itself be too wide."], "caution": "The crystal's structure or ground state is in some doubt; see the notes after the results.", "structure": {"cell": {"a": 8.608, "b": 8.609, "c": 9.159, "beta": 107.17}, "sites": [["Pd", "4a", 0, 0.0778, 0], ["Pd", "4a", 0.0538, 0.4217, 0.6745], ["S", "4a", 0.2762, 0.1713, 0.5873], ["S", "4a", 0.277, 0.3281, 0.0873], ["O", "4a", 0.1161, 0.2776, 0.9865], ["O", "4a", 0.1781, 0.2212, 0.6876], ["O", "4a", 0.1936, 0.0444, 0.483], ["O", "4a", 0.2581, 0.4569, 0.1886], ["O", "4a", 0.2967, 0.3004, 0.4874], ["O", "4a", 0.3596, 0.2003, 0.1893], ["O", "4a", 0.3721, 0.3789, 0.9847], ["O", "4a", 0.4352, 0.1195, 0.6912]], "relaxed_in": "r²SCAN+rVV10", "starting_structure": "a calculated one from the Open Quantum Materials Database"}, "values": {"filled_shells": {"Pd 4d": {"electrons_per_atom": 8.5, "centre_eV": -1.36, "lower_mark_eV": -5.6, "upper_mark_eV": -0.2}, "S 3p": {"electrons_per_atom": 1.2, "centre_eV": -7.61, "lower_mark_eV": -8.6, "upper_mark_eV": -3.7}, "O 2p": {"electrons_per_atom": 4.8, "centre_eV": -4.5, "lower_mark_eV": -8.6, "upper_mark_eV": -1.5}}, "shares_within_0.3_eV_of_the_valence_band_top_percent": {"Pd 4d": 70, "O 2p": 23, "the rest": 7}, "shares_within_0.3_eV_of_the_conduction_band_bottom_percent": {"Pd 4d": 62, "O 2p": 21, "S 3p": 4, "the rest": 13}, "shares_of_the_highest_filled_state_percent": {"Pd 4d": 68, "O 2p": 25, "the rest": 7}, "shares_of_the_lowest_empty_state_percent": {"Pd 4d": 65, "O 2p": 17, "S 3p": 4, "the rest": 14}}, "ground_state": {"method": "r²SCAN+rVV10", "program": "our DFT code", "energy_above_hull_meV_per_atom": 29, "magnetic_order": "none"}, "notes_on_the_results": {"notes": ["The remaining notes are on the crystal's structure and ground state.", "The crystal's relaxation moved far from the starting structure.", "The crystal lies 29 meV per atom above another structure of this formula, one from OQMD in space group P4_2/m.", "Another structure of this formula, one from the Materials Project in space group C2/c, lies 18 meV per atom below the crystal."]}, "run_times": {"this_property": ["Our DFT code, r²SCAN+rVV10 single point with density of states (24 atoms, 75 k-points, 700-point k-mesh for the density of states): 79 s on 16 vCPUs (AMD EPYC)."]}}